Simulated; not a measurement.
{"material": "amorphous Si₈₅Ti₁₀Sc₅ oxide", "family": "silicate, aluminate and oxynitride glasses", "design": {"Al": 0, "Mg": 0, "Sr": 0, "La": 0, "Y": 0, "Sc": 5, "Ta": 0, "Ti": 10, "nitrogen": 0}, "nominal_atomic_percent": {"Si": 28.57, "Ti": 3.36, "Sc": 1.68, "O": 66.39}, "method": "A learned potential (a NEP fitted to r²SCAN) cooled 16 melts of about 400 atoms from 4020 K at 7 K/ps in LAMMPS. Anions were kept from pairing in the melts, and any percentage of N in the name is of the anions. The densities and neighbours are the potential's, at 300 K, over the 16 that stayed amorphous. The mean coordination counts the anions around a cation, which lie within 2.75 Å of Sc, 2.1 Å of Si and 2.55 Å of Ti. The neighbours are counted in the same way. The rest are means over small cells, which the potential quenched faster. r²SCAN in the DFT code relaxed the atoms without spin, in a cell whose volume the potential had set, and HSE06 was run on the result. A gap lies between a cell's highest filled and lowest empty levels at Γ, so tail and defect states count. The formation energy is from the elements' crystals and O₂ and N₂ molecules, with no correction. The quench is many orders of magnitude faster than any real melt's, and the glass has no hydrogen or pores, so a deposited film may be denser or lighter. This composition may crystallise or unmix when it is really melted.", "check_against_measurements": {"summary": "This method's density was compared with 56 measurements on bulk silicate, aluminate and oxynitride glasses, of which 23 were new after the potential's last refit. It was 4% low on average and 11% low at worst, in the only glass with Ta, and a change between two glasses was off by 3.7% (root mean square). Only one glass had Ti, and every one with nitrogen also had Mg, Sr, Sc, Y or La. The number density is the same quantity over the known mean mass, so it has the same errors. No deposited film was compared, and nor was any gap, formation energy or coordination number.", "properties": {"density": {"bar": "met", "least_change_taken_as_resolved": "8%"}, "number density": {"bar": "met", "least_change_taken_as_resolved": "8%"}}}, "density_g_per_cm3": {"mean": 2.278, "standard_error": 0.012}, "atoms_per_nm3": {"mean": 65.291, "standard_error": 0.343}, "mean_coordination": {"mean": 4.073, "standard_error": 0.006}, "formation_energy_ev_per_atom": {"mean": -2.97, "standard_error": 0.006}, "r2scan_gap_ev": {"mean": 3.694, "standard_error": 0.156}, "hse06_gap_ev": {"mean": 5.008, "standard_error": 0.152}, "each_glass_density_g_per_cm3": [2.263, 2.339, 2.324, 2.236, 2.304, 2.269, 2.238, 2.274, 2.343, 2.214, 2.331, 2.236, 2.174, 2.296, 2.287, 2.32], "neighbours": {"Sc": {"O": {"number": 4.833, "distance_angstrom": 2.114}}, "Si": {"O": {"number": 4.0, "distance_angstrom": 1.626}}, "Ti": {"O": {"number": 4.307, "distance_angstrom": 1.87}}}, "small_cells": {"asked": 6, "relaxed": 6, "with_hse06": 6, "whose_relaxation_ended_early": 0, "with_crystalline_order": 0}, "run_times": ["a learned potential's quench at 7 K/ps in LAMMPS, 4 melts to a run, 4 runs (399 to 401 atoms): 4,382 to 4,524 s each on 4 vCPUs (AMD EPYC).", "a learned potential's quench of 6 small cells in LAMMPS (80 atoms): 220 s on 4 vCPUs (AMD EPYC).", "r²SCAN relaxation, 6 runs (80 atoms): 37 to 111 s each on 16 vCPUs (AMD EPYC, Intel Xeon).", "r²SCAN single point, 6 runs (80 atoms): 6 to 10 s each on 16 vCPUs (AMD EPYC, Intel Xeon).", "HSE06 single point, 6 runs (80 atoms): 12 to 37 s each on 16 vCPUs (AMD EPYC, Intel Xeon)."]}